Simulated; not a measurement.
{"material": "amorphous Al₃₄B₃₃Si₃₃ oxide", "family": "silicate glasses and oxynitrides", "design": {"base": "Si", "second": "Al", "second_percent": 34, "third": "B", "third_percent": 33, "fourth": null, "fourth_percent": 0, "nitrogen": 0}, "nominal_atomic_percent": {"Al": 12.76, "B": 12.38, "O": 62.48, "Si": 12.38}, "method": "One cell of this glass, which learned potentials quenched from the melt and DFT then relaxed. One cell's values scatter about the glass's. Springs kept the hot anions from pairing. So fast a quench leaves more disorder than a real glass has, and the composition may really crystallise or unmix. VASP then calculated the cells in r²SCAN+rVV10 at one k-point, without spin. A cell counts as relaxed if no force is over 0.15 eV/Å. A learned potential proposes how the ions follow a strain or a field, and directions in which it slides are pinned. That can leave one cell's modulus a fifth too high. The moduli are Voigt's averages, an upper bound. Neighbours are counted within 1.32 times the cation's usual distance to its three nearest anions, and their means are over the cations. The mean bond length averages each kind of bond's median. The formation energy is from the elements' crystals and molecules, whose runs had their own cutoff and k-meshes, with no correction. The electrons' responses are plain r²SCAN's. The spectrum is of independent electrons on a finer mesh, with the empty bands raised by HSE06's shift. Tauc's line is fitted where α is 30,000 to 200,000 per cm, and no gap is given where it ends well below the cells' lowest transitions. The index is at 633 nm, from ε∞ in a finite field, with that spectrum's dispersion.", "check_against_measurements": {"summary": "Against measurements on dense films and bulk glasses of oxides and oxynitrides, this method's mean error, and its root-mean-square error in a change, were: density 1% low and 5% (45 cases); Young's modulus 18% low and 21% (29 cases); index 1% high and 3% (34 cases); dielectric constant κ 3% low and 37% (76 cases); Tauc gap 13% low and 23% (31 cases, and 1 with no value). Over amorphous materials of all sorts, they were 1% high and 2% for 50 bond lengths, and 1% high and 13% for 53 coordination numbers. No formation energy or thermal conductivity was compared.", "properties": {"density": {"bar": "met", "least_change_taken_as_resolved": "12%"}, "Young's modulus": {"bar": "missed, with an error in a change of 21% (23% among films), against a bar of 11% and 64% for predicting no change", "least_change_taken_as_resolved": "26%"}, "refractive index": {"bar": "missed, with an error in a change of 4.1% among films, against a bar of 3.5% and 19% for predicting no change", "least_change_taken_as_resolved": "7%"}, "dielectric constant κ": {"bar": "missed, with an error in a change of 37% (45% among films), against a bar of 15% and 90% for predicting no change", "least_change_taken_as_resolved": "57%"}, "Tauc gap": {"bar": "missed, with an error in a change of 23%, against a bar of 9% and 39% for predicting no change", "least_change_taken_as_resolved": "26%"}, "mean bond length": {"bar": "missed, with an error in a change of 2.7% among films, against a bar of 2% and 22% for predicting no change", "least_change_taken_as_resolved": "4%"}, "mean coordination number": {"bar": "missed, with an error in a change of 13% (15% among films), against a bar of 10% and 69% for predicting no change", "least_change_taken_as_resolved": "17%"}}}, "atoms_in_the_cell": {"Al": 12, "B": 12, "O": 60, "Si": 12}, "density_g_per_cm3": 2.283, "youngs_modulus_gpa": 58.949, "mean_coordination": 3.778, "mean_bond_length_angstrom": 1.623, "formation_energy_ev_per_atom": -2.872, "bulk_modulus_gpa": 36.005, "shear_modulus_gpa": 24.019, "failures": [], "structure_from_the_learned_potential": {"cubic_cell_side_angstrom": 10.849, "positions_angstrom": {"Al": [[4.199, 3.146, 9.295], [10.393, 10.01, 4.203], [4.618, 0.963, 2.589], [6.309, 8.25, 7.998], [8.73, 0.501, 9.969], [8.46, 6.881, 6.898], [9.8, 5.649, 8.834], [3.313, 5.485, 10.531], [0.951, 7.573, 10.472], [8.332, 4.656, 0.771], [0.711, 5.406, 6.897], [0.429, 1.529, 10.53]], "B": [[6.237, 10.733, 3.684], [8.019, 10.453, 5.293], [7.641, 4.225, 7.54], [7.018, 0.074, 7.31], [6.656, 1.482, 9.506], [0.57, 8.466, 2.406], [7.784, 7.414, 1.421], [10.355, 0.389, 1.733], [3.266, 5.661, 7.771], [1.849, 10.729, 2.323], [9.19, 8.436, 9.238], [4.065, 6.983, 2.06]], "O": [[8.621, 7.274, 5.245], [5.828, 10.388, 2.329], [8.386, 3.097, 7.506], [3.747, 4.923, 8.868], [5.324, 4.549, 2.384], [1.47, 0.368, 9.86], [9.228, 9.669, 9.706], [4.608, 9.474, 0.233], [8.171, 8.002, 8.342], [7.292, 1.244, 10.665], [7.359, 0.704, 8.512], [1.791, 0.293, 7.239], [9.157, 3.839, 2.078], [3.268, 3.83, 3.924], [0.388, 7.863, 1.246], [9.832, 4.802, 10.441], [7.253, 10.053, 4.22], [0.508, 3.311, 3.65], [9.941, 1.768, 9.176], [10.601, 8.218, 3.587], [10.737, 4.152, 8.024], [2.016, 6.111, 7.788], [6.292, 9.8, 7.313], [4.863, 8.018, 2.433], [4.123, 5.857, 6.754], [6.429, 4.328, 6.914], [8.163, 5.377, 8.124], [3.899, 6.662, 0.756], [0.804, 0.124, 4.825], [5.698, 2.344, 9.167], [9.722, 10.619, 2.702], [3.702, 10.33, 8.826], [2.42, 8.281, 9.938], [4.917, 7.961, 8.971], [1.49, 5.749, 10.428], [3.494, 6.253, 3.077], [3.061, 0.335, 2.516], [10.189, 6.442, 7.219], [9.842, 0.843, 0.541], [6.997, 8.433, 0.9], [4.129, 3.938, 0.104], [5.494, 0.904, 4.113], [5.142, 2.093, 1.466], [1.029, 3.124, 10.811], [0.879, 0.683, 1.727], [9.95, 5.639, 3.81], [10.176, 7.434, 9.567], [8.243, 7.527, 2.705], [1.389, 4.863, 5.461], [0.572, 5.04, 1.774], [6.822, 3.955, 0.361], [6.526, 6.927, 6.774], [5.458, 5.371, 4.726], [9.229, 9.918, 5.452], [8.07, 6.359, 0.671], [10.597, 1.887, 6.607], [7.583, 0.558, 6.186], [2.073, 2.28, 5.531], [1.494, 9.431, 2.675], [3.004, 2.121, 8.674]], "Si": [[1.089, 1.098, 6.043], [4.357, 4.981, 3.593], [9.298, 7.114, 3.837], [5.598, 9.04, 1.415], [5.455, 3.589, 1.095], [9.939, 2.69, 7.819], [5.643, 5.622, 6.294], [2.517, 0.578, 8.66], [1.812, 3.576, 4.625], [3.87, 8.976, 9.703], [10.422, 4.397, 2.889], [0.503, 4.579, 0.248]]}}, "structure_relaxed_by_dft": {"cubic_cell_side_angstrom": 10.838, "positions_angstrom": {"Al": [[4.184, 3.145, 9.274], [10.333, 9.984, 4.227], [4.584, 0.996, 2.602], [6.323, 8.235, 7.998], [8.714, 0.503, 9.937], [8.462, 6.88, 6.876], [9.8, 5.654, 8.822], [3.31, 5.477, 10.508], [0.959, 7.55, 10.456], [8.33, 4.671, 0.755], [0.723, 5.409, 6.886], [0.426, 1.494, 10.571]], "B": [[6.175, 10.731, 3.701], [7.962, 10.435, 5.285], [7.639, 4.222, 7.542], [7.024, 0.097, 7.299], [6.634, 1.474, 9.501], [0.579, 8.469, 2.387], [7.788, 7.422, 1.391], [10.282, 0.409, 1.748], [3.258, 5.674, 7.752], [1.817, 10.768, 2.306], [9.199, 8.433, 9.218], [4.064, 6.961, 2.069]], "O": [[8.603, 7.242, 5.214], [5.75, 10.391, 2.345], [8.394, 3.098, 7.498], [3.727, 4.907, 8.842], [5.338, 4.563, 2.363], [1.47, 0.337, 9.886], [9.237, 9.668, 9.683], [4.589, 9.461, 0.241], [8.177, 7.99, 8.329], [7.249, 1.19, 10.663], [7.378, 0.74, 8.491], [1.757, 0.268, 7.26], [9.152, 3.878, 2.082], [3.294, 3.792, 3.906], [0.397, 7.83, 1.244], [9.825, 4.805, 10.433], [7.193, 10.03, 4.217], [0.528, 3.294, 3.65], [9.945, 1.763, 9.175], [10.603, 8.232, 3.584], [10.741, 4.158, 8.028], [2.012, 6.137, 7.774], [6.329, 9.792, 7.329], [4.895, 7.983, 2.425], [4.13, 5.881, 6.749], [6.415, 4.326, 6.933], [8.167, 5.377, 8.116], [3.859, 6.643, 0.77], [0.771, 0.083, 4.842], [5.678, 2.334, 9.147], [9.678, 10.625, 2.736], [3.702, 10.317, 8.818], [2.422, 8.259, 9.913], [4.93, 7.944, 8.972], [1.486, 5.732, 10.396], [3.502, 6.24, 3.102], [3.006, 0.434, 2.524], [10.182, 6.435, 7.19], [9.774, 0.847, 0.549], [7.017, 8.482, 0.92], [4.141, 3.939, 0.089], [5.443, 0.92, 4.137], [5.143, 2.1, 1.473], [1.024, 3.099, 10.798], [0.823, 0.721, 1.712], [10.019, 5.645, 3.82], [10.183, 7.424, 9.547], [8.296, 7.491, 2.661], [1.44, 4.801, 5.495], [0.61, 5.015, 1.765], [6.836, 3.936, 0.341], [6.534, 6.925, 6.765], [5.471, 5.34, 4.725], [9.165, 9.876, 5.47], [8.015, 6.366, 0.614], [10.603, 1.899, 6.596], [7.544, 0.588, 6.152], [2.101, 2.213, 5.498], [1.493, 9.454, 2.613], [2.982, 2.107, 8.68]], "Si": [[1.088, 1.071, 6.044], [4.371, 4.961, 3.588], [9.321, 7.1, 3.822], [5.593, 9.044, 1.419], [5.463, 3.589, 1.08], [9.948, 2.693, 7.821], [5.645, 5.622, 6.29], [2.501, 0.562, 8.671], [1.842, 3.533, 4.62], [3.87, 8.958, 9.691], [10.444, 4.394, 2.888], [0.511, 4.561, 0.236]]}}, "run_times": ["melt and quench on the learned potential PET-MAD-S 1.6 (with VASP's single points, to correct its pressure), 6 runs (96 to 104 atoms): 5,415 to 9,594 s each on 4 vCPUs (AMD EPYC, Intel Xeon).", "r²SCAN+rVV10 relaxation in VASP, 6 runs (96 to 104 atoms): 299 to 789 s each on 16 vCPUs (AMD EPYC, Intel Xeon).", "r²SCAN response to a field in VASP, 4 runs (99 to 104 atoms): 935 to 1,406 s each on 16 vCPUs (AMD EPYC, Intel Xeon).", "r²SCAN response to a field in VASP (again, by damped steps, as the Born charges had missed their sum rule), 4 runs (99 to 104 atoms): 1,460 to 1,967 s each on 16 vCPUs (AMD EPYC, Intel Xeon).", "r²SCAN+rVV10 force constants in VASP, 4 runs (99 to 104 atoms): 338 to 719 s each on 16 vCPUs (AMD EPYC, Intel Xeon).", "r²SCAN+rVV10 elastic constants in VASP, 6 runs (96 to 104 atoms): 774 to 1,507 s each on 16 vCPUs (AMD EPYC, Intel Xeon).", "HSE06 levels in VASP, 4 runs (99 to 104 atoms): 114 to 183 s each on 16 vCPUs (AMD EPYC).", "r²SCAN optical spectrum in VASP, 4 runs (99 to 104 atoms): 418 to 1,124 s each on 16 vCPUs (AMD EPYC)."]}